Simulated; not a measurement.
{"formula": "C12H9ClN4O3", "space_group": "Cc", "property": "effective masses", "method": {"name": "r²SCAN+rVV10 without spin–orbit coupling or phonons, as the bare bands' conductivity masses, averaged over each edge's carriers at 300 K", "program": "The DFT code and BoltzTraP2 26.3.1"}, "notes": ["A carrier's mass is the harmonic mean over directions.", "The distance to the next band is the least at one k-point, among the states within 0.1 eV of the edge.", "A density-of-states mass gives the effective density of states at 300 K, and can lie under the conductivity mass where a band isn't parabolic.", "Values are capped at 50 mₑ. A heavier mass is only rough, and the interpolation's noise can make it far too light.", "Coordinates of k are in the reciprocal axes of the conventional cell.", "The remaining notes are on the crystal's structure and ground state.", "In a crystal of molecules, the gap in r²SCAN+rVV10 was typically 35 to 45% narrower than by G₀W₀ in our tests."], "values": {"electron_mass_mₑ": 9.2, "electron_masses_by_direction_mₑ": {"along a": 3.6, "normal to the ab plane": 23, "along b": "over 50"}, "electron_density_of_states_mass_mₑ": 8.0, "effective_density_of_conduction_states_at_300_K_per_cm3": 5.7e+20, "conduction_bottom_at": "zone-boundary point k = (0.5, 0.5, −0.5)", "distance_to_the_next_conduction_band_eV": 0.01, "hole_mass_mₑ": 4.6, "hole_masses_by_direction_mₑ": {"along a": 1.6, "normal to the ab plane": "over 50", "along b": "over 50"}, "hole_density_of_states_mass_mₑ": 7.6, "effective_density_of_valence_states_at_300_K_per_cm3": 5.3e+20, "valence_top_at": "zone-boundary point k = (0.5, 0.5, 0)", "distance_to_the_next_valence_band_eV": 0.0}, "structure": {"cell": {"a": 4.529, "b": 24.606, "c": 11.122, "beta": 95.46}, "sites": [["C", "4a", 0, 0.0011, 0], ["C", "4a", 0.0257, 0.271, 0.9328], ["C", "4a", 0.0298, 0.0555, 0.0344], ["C", "4a", 0.0501, 0.256, 0.7181], ["C", "4a", 0.1898, 0.0888, 0.9626], ["C", "4a", 0.2194, 0.3139, 0.9296], ["C", "4a", 0.2442, 0.2988, 0.7145], ["C", "4a", 0.275, 0.0124, 0.8403], ["C", "4a", 0.3121, 0.0674, 0.8635], ["C", "4a", 0.3329, 0.3283, 0.8203], ["C", "4a", 0.4102, 0.4221, 0.644], ["C", "4a", 0.4414, 0.2581, 0.3271], ["H", "4a", 0.2207, 0.1314, 0.9851], ["H", "4a", 0.2827, 0.337, 1.0109], ["H", "4a", 0.3276, 0.1066, 0.2018], ["H", "4a", 0.3256, 0.3103, 0.6299], ["H", "4a", 0.3751, 0.0069, 0.2663], ["H", "4a", 0.4362, 0.093, 0.8071], ["H", "4a", 0.4367, 0.2398, 0.5164], ["H", "4a", 0.4804, 0.2666, 0.137], ["H", "4a", 0.5395, 0.3993, 0.8849], ["O", "4a", 0.1437, 0.3148, 0.4266], ["O", "4a", 0.157, 0.4301, 0.6702], ["O", "4a", 0.1628, 0.3269, 0.2342], ["N", "4a", 0.0326, 0.1303, 0.3201], ["N", "4a", 0.1063, 0.1101, 0.2111], ["N", "4a", 0.1201, 0.0202, 0.4075], ["N", "4a", 0.238, 0.3024, 0.3292], ["Cl", "4a", 0.3085, 0.4551, 0.0831]], "relaxed_in": "r²SCAN+rVV10", "starting_structure": "a measured one from the Crystallography Open Database"}, "ground_state": {"method": "r²SCAN+rVV10", "program": "dft", "energy_above_hull_meV_per_atom": 389, "magnetic_order": "none"}, "notes_on_the_results": {"notes": ["The conduction band comes within 0.02 eV of its bottom at a point near k = (0.5, 0.06, −0.25) too.", "Electrons, whose edge lies at the zone-boundary point k = (0.5, 0.5, −0.5): 3.62 mₑ along a, 22.8 normal to the ab plane and 180 along b, with a harmonic mean of 9.22. Their band comes within 0.02 eV of that edge at a point near k = (0.5, 0.06, −0.25), where the gap counts as direct. Their density-of-states mass, with all bands and valleys, is 7.99 mₑ. At the edge's own wavevector, the next band lies 0.07 eV higher. Among the states within 0.1 eV of the edge, that vertical distance falls to about 0.01 eV.", "The valence band comes within 0.02 eV of its top at a point near k = (0.5, 0.06, −0.25) too.", "Holes, whose edge lies at the zone-boundary point k = (0.5, 0.5, 0): 1.59 mₑ along a, 52 normal to the ab plane and 3100 along b, with a harmonic mean of 4.64. Their band comes within 0.02 eV of that edge at a point near k = (0.5, 0.06, −0.25), where the gap counts as direct. Their density-of-states mass, with all bands and valleys, is 7.61 mₑ. At the edge's own wavevector, the next band lies 0.03 eV lower. Among the states within 0.1 eV of the edge, that vertical distance falls to zero."], "on_the_method": {"known_error": "We have no test on crystals of molecules or on bands as narrow as its electrons' and holes', whose masses depend strongly on the functional, and whose real carriers often hop as small polarons."}}, "run_times": {"this_property": ["r²SCAN+rVV10 single point with band energies, 5 runs (58 atoms, 20 k-points): from 17 s (bands at 2 k-points) to 2.7 min (bands at 320 k-points) on 16 vCPUs, summing to 5.1 min.", "BoltzTraP2, band interpolation and Boltzmann transport (58 atoms, 4 bands, 99 irreducible k-points): 2 s on 4 vCPUs (AMD EPYC).", "Together these used 82 vCPU-minutes."]}}